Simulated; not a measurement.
{"formula": "NaSm(SeO3)(SeO4)", "space_group": "P2_1/c", "property": "effective masses", "method": {"name": "r²SCAN without spin–orbit coupling or phonons, as the bare bands' conductivity masses, averaged over each edge's carriers at 300 K", "program": "Our DFT code and BoltzTraP2 26.3.1"}, "notes": ["A carrier's mass is the harmonic mean over directions.", "The distance to the next band is the least at one k-point, among the states within 0.1 eV of the edge.", "A density-of-states mass gives the effective density of states at 300 K, and can lie under the conductivity mass where a band isn't parabolic.", "Real 4f levels, which are left out, can lie within the gap, and then take the place of a band edge.", "Values are capped at 50 mₑ. A heavier mass is only rough, and the interpolation's noise can make it far too light.", "Coordinates of k are in the reciprocal axes of the conventional cell.", "The remaining notes are on the crystal's structure and ground state.", "Sm is calculated as trivalent, with its 4f electrons held in the core, so their moment and levels are left out. Its PAW file is pslibrary's, regenerated with an added f projector that was set by agreement with VASP.", "Sm's empty 4f level may really lie below the conduction band, and narrow the gap.", "The gap in r²SCAN is usually too narrow, unless a real 4f level lies inside it."], "caution": "Some of these results are doubtful; see the notes after them.", "values": {"electron_mass_mₑ": 2.1, "electron_masses_by_direction_mₑ": {"at 16° from c": 1.2, "along b": 2.5, "at 16° from the normal to the bc plane": 4.6}, "electron_density_of_states_mass_mₑ": 2.4, "effective_density_of_conduction_states_at_300_K_per_cm3": 9.3e+19, "conduction_bottom_at": "zone-boundary point k = (0.5, 0, 0)", "distance_to_the_next_conduction_band_eV": 0.26, "hole_mass_mₑ": 5.7, "hole_masses_by_direction_mₑ": {"along b": 3.7, "along c": 4.1, "normal to the bc plane": "over 50"}, "hole_density_of_states_mass_mₑ": 4.8, "effective_density_of_valence_states_at_300_K_per_cm3": 2.6e+20, "valence_top_at": "zone-boundary point k = (0.5, 0, 0)", "distance_to_the_next_valence_band_eV": 0.06}, "structure": {"cell": {"a": 10.628, "b": 6.915, "c": 8.265, "beta": 91.28}, "sites": [["Na", "4e", 0.0634, 0.1263, 0.3113], ["Sm", "4e", 0.4164, 0.6522, 0.6948], ["Se", "4e", 0.1601, 0.644, 0.4584], ["Se", "4e", 0.328, 0.1723, 0.5539], ["O", "4e", 0.0568, 0.6812, 0.953], ["O", "4e", 0.1166, 0.0276, 0.834], ["O", "4e", 0.1875, 0.5661, 0.6455], ["O", "4e", 0.3051, 0.7224, 0.4221], ["O", "4e", 0.3419, 0.1174, 0.3577], ["O", "4e", 0.4082, 0.5025, 0.1607], ["O", "4e", 0.4478, 0.1581, 0.0652]], "relaxed_in": "r²SCAN", "starting_structure": "a measured one from the Crystallography Open Database"}, "ground_state": {"method": "r²SCAN", "program": "our DFT code", "energy_above_hull_meV_per_atom": 0, "magnetic_order_without_4f_moments": "none"}, "notes_on_the_results": {"notes": ["Holes, whose edge lies at the zone-boundary point k = (0.5, 0, 0): 3.72 mₑ along b, 4.13 along c and 59 normal to the bc plane, with a harmonic mean of 5.69. Their density-of-states mass, with all bands and valleys, is 4.77 mₑ. At the edge's own wavevector, the next band lies 0.19 eV lower. Among the states within 0.1 eV of the edge, that vertical distance falls to about 0.06 eV."], "on_the_method": {"known_error": "We have no test on bands as narrow as its holes', whose masses depend strongly on the functional, and whose real carriers often hop as small polarons."}}, "run_times": {"this_property": ["Our DFT code, r²SCAN single point with band energies, 5 runs (44 atoms, 18 k-points): from 26 s (bands at 32 k-points) to 4.8 min (bands at 320 k-points) on 16 vCPUs (Intel Xeon), summing to 12 min.", "BoltzTraP2, band interpolation and Boltzmann transport (44 atoms, 4 bands, 451 irreducible k-points): 3 s on 4 vCPUs (AMD EPYC).", "Together these used 3.1 vCPU-hours."]}}